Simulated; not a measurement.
{"formula": "CaC2O4·3H2O", "space_group": "P-1", "property": "band gap", "method": {"name": "HSE06, without phonons or spin–orbit coupling, but for the values that name the coupling", "program": "dft"}, "notes": ["HSE06's band edges were sought on its k-mesh, at points where the ground state's bands lie at or near their edges, and where its own levels pointed to a narrower gap. So a place that symmetry doesn't fix is usually taken from those bands, and is only rough.", "Coordinates of k are in the reciprocal axes of the conventional cell."], "structure": {"cell": {"a": 6.073, "b": 6.986, "c": 8.359, "alpha": 76.38, "beta": 69.31, "gamma": 69.67}, "sites": [["Ca", "2i", 0.0933, 0.2697, 0.1911], ["H", "2i", 0.1575, 0.2114, 0.836], ["H", "2i", 0.2139, 0.0013, 0.5769], ["H", "2i", 0.2671, 0.9793, 0.9137], ["H", "2i", 0.2918, 0.8481, 0.3722], ["H", "2i", 0.3766, 0.8107, 0.6694], ["H", "2i", 0.4629, 0.8664, 0.1847], ["C", "2i", 0.062, 0.398, 0.5489], ["C", "2i", 0.4193, 0.5759, 0.9446], ["O", "2i", 0.0721, 0.409, 0.6935], ["O", "2i", 0.1416, 0.2403, 0.475], ["O", "2i", 0.2207, 0.1225, 0.9312], ["O", "2i", 0.2311, 0.537, 0.9496], ["O", "2i", 0.2483, 0.8508, 0.6129], ["O", "2i", 0.2897, 0.8969, 0.2534], ["O", "2i", 0.4925, 0.7278, 0.8575]], "relaxed_in": "r²SCAN+rVV10", "starting_structure": "a measured one from the Crystallography Open Database"}, "values": {"band_gap_eV": 5.44, "gap_type": "indirect", "valence_top_at": "near k = (0.26, 0.09, −0.02)", "conduction_bottom_at": "near k = (0.23, −0.37, 0.39)", "least_direct_gap_eV": 5.47, "least_direct_gap_at": "zone-boundary point k = (0, 0.5, 0)", "band_gap_with_spin_orbit_eV": 5.44}, "ground_state": {"method": "r²SCAN+rVV10", "program": "dft", "energy_above_hull_meV_per_atom": 28, "band_gap_eV": 4.11, "magnetic_order": "none"}, "notes_on_the_results": {"notes": ["Spin–orbit coupling doesn't change the gap in r²SCAN on this structure, and so is taken not to change HSE06's."], "on_the_method": {"known_error": "In our tests on crystals other than halides to which it gave 4 to 6 eV, HSE06 missed 14 measured band gaps by 0.4 eV on average, nearly always too narrow, and 28 edges of absorption by as much, either way."}}, "run_times": {"this_property": ["HSE06 single point with band energies (32 atoms, 18 k-points, bands at 9 k-points): 25 s on 16 vCPUs (AMD EPYC).", "r²SCAN single point, 2 runs (32 atoms): 7 s (36 k-points) and 11 s (120 k-points) on 16 vCPUs (AMD EPYC).", "r²SCAN single point with band energies, 2 runs (32 atoms, 36 k-points): 11 s (bands at 61 k-points) and 23 s (bands at 155 k-points) on 16 vCPUs.", "r²SCAN+SOC single point with band energies (32 atoms, 36 k-points, with a search for the band edges over many further k-points): 61 s on 16 vCPUs (AMD EPYC).", "Together these used 37 vCPU-minutes.", "Of these, the runs added for a study of the band edges with spin–orbit coupling (methods run: r²SCAN, r²SCAN+SOC) used 30 vCPU-minutes.", "A calculation may also rest on runs that weren't added for it."]}}